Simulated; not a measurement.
{"formula": "RbNa6BiO6", "space_group": "R-3m", "property": "spin–orbit splittings at the band edges", "method": {"name": "r²SCAN with spin–orbit coupling", "program": "dft", "known_error": "In our tests on 11 semiconductors with no atom heavier than tellurium, r²SCAN's split-off energies were typically 5% under the measured ones (in Carrier and Wei, arXiv:cond-mat/0403409), while its gaps are usually too narrow, and its spin splittings have had only one test against measurement (Sakano et al., arXiv:1205.3005)."}, "notes": ["The bands, and so the gap, were made self-consistent with spin–orbit coupling, with no atom moved.", "The crystal has an inversion, which with time reversal keeps every level twofold, so no band's spins are split.", "The remaining notes are on the crystal's structure and ground state.", "The gap in r²SCAN is typically 20 to 30% too narrow, by our tests."], "structure": {"cell": {"a": 9.463, "c": 7.956}, "sites": [["Rb", "3a", 0, 0, 0], ["Na", "18g", 0.3387, 0, 0.5], ["Bi", "3b", 0, 0, 0.5], ["O", "18h", 0.1081, 0.8919, 0.6572]], "relaxed_in": "r²SCAN", "starting_structure": "a calculated one, made by putting other elements into a structure from the Materials Project or the Crystallography Open Database and relaxing it with the learned potential PET-OMat"}, "values": {"r²SCAN_gap_without_the_coupling_eV": 1.69, "r²SCAN_gap_with_the_coupling_eV": 1.72, "valence_top_at": "Γ", "conduction_bottom_at": "Γ", "valence_spin_splitting_meV": 0, "valence_spin_splitting_coefficient_α_eV_Å": 0, "conduction_spin_splitting_meV": 0, "conduction_spin_splitting_coefficient_α_eV_Å": 0}, "ground_state": {"method": "r²SCAN", "program": "dft", "energy_above_hull_meV_per_atom": 36, "magnetic_order": "none"}, "notes_on_the_results": {"notes": ["Without the coupling, neither edge is a threefold level that lies clear of the other bands, so no split-off energy is given."]}, "run_times": {"this_property": ["r²SCAN+SOC single point with band energies (14 atoms, 54 k-points, with a search for the band edges over many further k-points): 10 s on 16 vCPUs (Intel Xeon)."]}}